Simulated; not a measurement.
{"formula": "RbTlNiBr4", "space_group": "P2_1/m", "property": "magnetic ordering temperature, exchange couplings and magnons", "method": {"name": "r²SCAN+U+rVV10 (U = 2.4 eV on Ni) fit to collinear orders' energies, with a classical Monte Carlo", "program": "The DFT code and UppASD 6.0.2", "known_error": "On oxides and fluorides with a U it was mostly too low, and came within a quarter of the measured ordering temperature for 7 of 9 in our first test but only 1 of 11 in a second, where it gave 0.1 to 2 times the measured one, and it was far too high for a ferromagnetic iodide."}, "notes": ["These values belong to the calculated collinear order, which may well not be the real one, and another order would have others.", "The couplings are from the energies of collinear orders, with the relaxed crystal held. 15 runs were made, in cells of up to 28 atoms. The k-meshes have 12 to 24 points.", "The Curie–Weiss temperature is much rougher than an ordering temperature, and can have the wrong sign where couplings compete.", "A coupling's neighbours are the number of such pairs that an atom of its first site has, on average.", "With the same couplings, quantum spins S would have mean-field and Curie–Weiss temperatures (S + 1)/S times as large as these classical ones.", "With a U the couplings and magnons may still be too strong. Classical spins order too low, which can hide that in the temperature.", "The values leave out spin–orbit coupling.", "The remaining notes are on the crystal's structure and ground state.", "In our tests on five chlorides and bromides, the gap in r²SCAN with a U was up to 1.5 eV too narrow.", "r²SCAN+U+rVV10 can choose the wrong magnetic order, or give one to a crystal that really has none."], "caution": "Some of these results are doubtful; see the notes after them.", "values": {"neel_temperature_K": null, "mean_field_temperature_K": null, "curie_weiss_temperature_K": -15, "model_keeps_the_order": null, "magnon_bandwidth_meV": null, "mean_spins_with_what_they_induce_μB": {"Ni": 2.0}, "chief_couplings": [{"pair": "Ni–Ni", "distance_Å": 5.82, "neighbours": 2, "spins": "half opposed", "J_meV": -0.09}, {"pair": "Ni–Ni", "distance_Å": 6.38, "neighbours": 2, "spins": "half opposed", "J_meV": -0.42}, {"pair": "Ni–Ni", "distance_Å": 6.97, "neighbours": 2, "spins": "half opposed", "J_meV": 0.04}, {"pair": "Ni–Ni", "distance_Å": 7.24, "neighbours": 2, "spins": "opposed", "J_meV": -1.49}]}, "structure": {"cell": {"a": 7.019, "b": 7.24, "c": 9.557, "beta": 110.56}, "sites": [["Rb", "2e", 0.1968, 0.25, 0.0415], ["Tl", "2e", 0.2831, 0.25, 0.5783], ["Ni", "2e", 0.7784, 0.25, 0.2144], ["Br", "2e", 0.5866, 0.25, 0.376], ["Br", "2e", 0.6429, 0.25, 0.9448], ["Br", "4f", -0.0135, 0.4979, 0.7169]], "relaxed_in": "r²SCAN+U+rVV10 (U = 2.4 eV on Ni)", "starting_structure": "a calculated one from the Alexandria database"}, "ground_state": {"method": "r²SCAN+U+rVV10", "program": "dft", "energy_above_hull_meV_per_atom": 64, "magnetic_order": "antiferromagnetic"}, "notes_on_the_results": {"notes": ["They are fitted to E = −Σ J e·e over pairs of unit vectors, so a positive J favours parallel spins. There are 6 couplings, out to 8.6 Å, which take in those of longer bonds. Of the couplings, 2 are too small to tell from none, and taken as none. The fit misses the energies by 0.04 meV per spin, where those energies span 3.5 meV per spin. So large a misfit could hide weak couplings that matter, so the results are rough.", "All of one atom's couplings add up to: Ni +2.98 meV. In such a sum each counts as positive where it favours this order. In the model, parallel spins lie 3.5 meV per spin above this order, with the structure held.", "Cooled in UppASD, the model ends in a spiral or canted state, 0.02 meV per spin below this order. That gain is 1.6% of the cooled state's energy. In that state the Ni–Ni pairs at 6.38 Å that are parallel in this order have a mean cosine of −0.06, and the Ni–Ni pairs at 6.38 Å that are opposed in this order have a mean cosine of −0.11. The gain is under twice what the fit misses its own energies by, so it doesn't show which state is really lower.", "In a classical Monte Carlo (UppASD) the cooled state orders at 1.3 K, against 12 K in mean field. Since that state isn't the collinear order that was calculated, neither of its temperatures is given as a value. In two directions or three the order has next to no stiffness against a slow twist, since its couplings are weak there, or cancel. The Monte Carlo's figure then rests on what little holds the order together, and on the shape of the sample that was simulated, so it isn't given as a value. Whether and where the real crystal orders would also depend on quantum fluctuations and on the anisotropy, which is left out."]}, "run_times": {"this_property": ["r²SCAN+U+rVV10 single point, 13 runs (28 atoms, 12 k-points, spin-polarised): 13 to 23 s each on 16 vCPUs (Intel Xeon), summing to 3.9 min.", "r²SCAN+U+rVV10 single point, 2 runs (14 atoms, 24 k-points, spin-polarised): 29 to 38 s each on 4 vCPUs (Intel Xeon).", "UppASD, classical Heisenberg Monte Carlo temperature scan with the model's ground state (4 spins and 16 couplings per cell, supercells of some thousands of spins): 48 s on 16 vCPUs (AMD EPYC).", "Together these used 80 vCPU-minutes."]}}